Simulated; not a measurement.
{"formula": "Ba3ZrTi2O9", "space_group": "P-3m1", "property": "band gap under pressure", "method": {"name": "r²SCAN, from cells of slightly less and more volume with the shape and atoms relaxed, at 0 K", "program": "dft", "known_error": "In our tests of r²SCAN on nine mostly stiff crystals without moments, the gap's dE/d ln V was on average 1.0 eV from the measured one and its dE/dP 7 meV per GPa, though a soft crystal's error per GPa can be many times that."}, "notes": ["The remaining notes are on the crystal's structure and ground state.", "The gap in r²SCAN is typically 20 to 30% too narrow, by our tests."], "values": {"gap_slope_with_pressure_meV_per_GPa": 16.5, "gap_slope_with_log_volume_eV": -2.87, "least_direct_gap_slope_with_log_volume_eV": -2.1, "hydrostatic_bulk_modulus_GPa": 174}, "structure": {"cell": {"a": 5.742, "c": 7.042}, "sites": [["Ba", "1a", 0, 0, 0], ["Ba", "2d", "1/3", "2/3", 0.3275], ["Zr", "1b", 0, 0, 0.5], ["Ti", "2d", "1/3", "2/3", 0.8375], ["O", "3e", 0.5, 0, 0], ["O", "6i", 0.1719, 0.8281, 0.674]], "relaxed_in": "r²SCAN", "starting_structure": "a calculated one from the Alexandria database"}, "ground_state": {"method": "r²SCAN", "program": "dft", "energy_above_hull_meV_per_atom": 6, "band_gap_eV": 2.55, "magnetic_order": "none"}, "notes_on_the_results": {"notes": ["With 2% less and more volume (steps of 0.02 in ln V), and the shape and atoms relaxed, the pressure changes by +3.63 and −3.32 GPa, which is a bulk modulus of 174 GPa. Each 1% of volume changes a by 0.33% and c by 0.34%.", "The r²SCAN gap changes by +57 meV when squeezed and by −58 meV when stretched, so dE/d ln V is −2.87 eV and dE/dP is 16.5 meV per GPa.", "The least direct gap changes by +40 meV when squeezed and by −44 meV when stretched, so its dE/d ln V is −2.10 eV and its dE/dP is 12.1 meV per GPa."]}, "run_times": {"this_property": ["r²SCAN relaxation in a fixed cell, 5 runs (15 atoms, 243 k-points): from 8 s (2 steps) to 12 s (5 steps) on 16 vCPUs (AMD EPYC), summing to 50 s.", "r²SCAN single point with band energies, 3 runs (15 atoms, 4×4×4 k-mesh): from 9 s to 10 s (both of those: bands at 36 k-points) on 4 vCPUs (AMD EPYC), summing to 29 s.", "Together these used 15 vCPU-minutes."]}}